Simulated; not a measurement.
{"formula": "ScTi5Co6", "space_group": "Immm", "property": "relaxed structure and formation energy", "method": {"name": "r²SCAN", "program": "dft", "known_error": "On magnetic metals in our tests, it missed measured formation enthalpies by 0.08 eV per atom and volumes by 2% on average. Its competing phases and elements may have used any of our builds. Put on one zero, their energies agreed within 0.13 meV per atom in nine of ten, but about one magnetic run in fifty ended in another state."}, "notes": ["A learned potential took the relaxation's first steps, and DFT finished it. No distortion of lower symmetry was looked for, except any that an order of spins or orbitals brings, so the crystal may be unstable against one.", "The hull is built from a list of measured and predicted phases of these elements, in the same method. Most of those were relaxed by a learned potential and then loosely by DFT, which in a few left the potential's cell as it was.", "In our tests the cohesive energies of 22 transition metals missed by 0.4 eV per atom on average, and a compound carries its elements' errors in proportion.", "The states at the Fermi level are averaged over about 0.1 eV.", "A label such as Ti1 counts that element's sites, in the structure's order.", "The formation energy is relative to hcp Sc (ferromagnetic in r²SCAN, unlike the real metal; the moments lower that metal by about 40 meV per Sc atom), ω-Ti (lower in r²SCAN than its usual form) and ferromagnetic fcc Co (lower in r²SCAN than its usual form).", "Our list of phases has no other structure of this formula, so none was compared.", "r²SCAN puts the magnetic metals Cr, Fe and Co too low in energy beside many of their compounds, so one that has been made can seem unstable, most of all where that element is among its competing phases. In our tests, the formation energies of CoSb, Co₂P, Zr₂Co, HfCo₂, FeGe, FeSi and Cr₃Si lay about 0.1 to 0.2 eV per atom above measured ones, but those of Pt's alloys with Cr or Fe (CrPt₃, FePt, FePt₃ and Fe₃Pt) lay about as far below.", "r²SCAN can give a metal moments that are too large, or that the real one lacks, and can choose the wrong order."], "values": {"formation_energy_eV_per_atom": -0.389, "energy_above_hull_meV_per_atom": 12, "cohesive_energy_eV_per_atom": 5.04, "band_gap_eV": 0.0, "states_at_fermi_level_per_eV_per_atom": 0.5, "unenhanced_sommerfeld_coefficient_mJ_per_K2_per_mol_of_atoms": 1.19, "density_g_per_cm3": 6.44, "volume_Å3_per_atom": 13.7, "magnetic_order": "ferromagnetic", "kind_of_order_is_decided_in_this_method": true, "net_moment_μB_per_formula_unit": 4.63, "dimensions_of_bonding": 3, "is_polar": false, "nearest_neighbours_Å": {"Ti–Co": 2.54, "Sc–Co": 2.65}, "neighbours": {"Sc": "8 Co (4 at 2.65 and 4 at 2.68 Å) and 6 Ti at 3.02 Å", "Ti1": "8 Co (4 at 2.57 and 4 at 2.63 Å), 4 Ti at 3.01 Å and 2 Sc at 3.02 Å", "Ti2": "8 Co (2 at 2.57 and 6 at 2.59 Å) and 6 Ti (2 at 3.00, 2 at 3.01 and 2 at 3.02 Å)", "Ti3": "8 Co (2 at 2.54, 4 at 2.63 and 2 at 2.66 Å), 4 Ti (2 at 3.00 and 2 at 3.02 Å) and 2 Sc at 3.02 Å", "Co1": "6 Ti (4 at 2.57 and 2 at 2.66 Å), 2 Sc at 2.65 Å and 5 Co (1 at 2.88 and 4 at 3.05 Å)", "Co2": "7 Ti (1 at 2.54, 3 at 2.59 and 3 at 2.63 Å), 1 Sc at 2.68 Å and 6 Co at 2.94 to 3.09 Å"}, "lowest_mixture_of_other_formulas": [{"formula": "TiCo", "space_group": "Pm-3m", "share_of_atoms": 0.5, "formation_energy_eV_per_atom": -0.408, "structure_is_from": "the Materials Project"}, {"formula": "ScTi2Co3", "space_group": "P4/mmm", "share_of_atoms": 0.5, "formation_energy_eV_per_atom": -0.393, "structure_is_from": "OQMD"}], "energy_above_that_mixture_meV_per_atom": 12}, "structure": {"cell": {"a": 4.258, "b": 6.042, "c": 12.779}, "sites": [["Sc", "2a", 0, 0, 0], ["Ti", "2d", 0.5, 0, 0.5], ["Ti", "4i", 0, 0, 0.3333], ["Ti", "4j", 0.5, 0, 0.1676], ["Co", "4h", 0, 0.238, 0.5], ["Co", "8l", 0, 0.2559, 0.1709]], "relaxed_in": "r²SCAN", "before_relaxation": {"source": "a calculated one from the Alexandria database", "space_group": "Immm", "cell": {"a": 4.239, "b": 6.003, "c": 12.733}, "sites": [["Sc", "2a", 0, 0, 0], ["Ti", "2d", 0.5, 0, 0.5], ["Ti", "4i", 0, 0, 0.3339], ["Ti", "4j", 0.5, 0, 0.1683], ["Co", "4h", 0, 0.2373, 0.5], ["Co", "8l", 0, 0.2561, 0.172]]}}, "notes_on_the_results": {"notes": ["The relaxed crystal is itself among the listed phases, one from Alexandria."]}, "run_times": {"relaxation_and_ground_state": ["The learned potential PET-OMat, first guess at the structure, which DFT may not use (12 atoms): 8 s on 4 vCPUs (AMD EPYC).", "r²SCAN single point, 2 runs (12 atoms, spin-polarised): 32 s (64 k-points) and 58 s (243 k-points, light settings) on 4 vCPUs (AMD EPYC).", "r²SCAN relaxation, 6 runs (spin-polarised): from 18 s (12 atoms, 243 k-points, 5 steps) to 54 s (24 atoms, 135 k-points, 6 steps) on 16 vCPUs (AMD EPYC), summing to 3.2 min.", "r²SCAN single point, 7 runs (12 atoms, 243 k-points, light settings): from 14 s to 90 s (spin-polarised) on 4 vCPUs (AMD EPYC), summing to 5.3 min.", "r²SCAN single point, 18 runs (spin-polarised): from 10 s (12 atoms, 320 k-points, light settings) to 73 s (24 atoms, 288 k-points) on 16 vCPUs (AMD EPYC), summing to 9.8 min.", "r²SCAN single point with band energies (12 atoms, 540 k-points, bands at 210 k-points, spin-polarised): 33 s on 16 vCPUs (AMD EPYC).", "Together these used 4.1 vCPU-hours."]}}